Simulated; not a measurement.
{"formula": "Ag9Au4Zn11", "space_group": "Cmmm", "property": "electric field gradients and quadrupole couplings", "method": {"name": "r²SCAN", "program": "dft", "known_error": "These runs use's own PAW data, which differ from the ground state's."}, "notes": ["The gradients are for atoms at rest. Vzz is the tensor's principal value of largest size. A coupling is the size of eQVzz/h, for the isotope's tabulated quadrupole moment Q (Stone, IAEA, INDC(NDS)-0833, 2021). A site's number counts its element's sites in the structure's order.", "Spin–orbit coupling is left out, which can move the gradients at and beside Au. In our tests it moved some heavy elements' by next to nothing, and Bi's in Bi₂Se₃ by over half."], "caution": "Some of these results are doubtful; see the notes after them.", "structure": {"cell": {"a": 14.007, "b": 18.658, "c": 2.929}, "sites": [["Ag", "2a", 0, 0, 0], ["Ag", "8p", 0.1032, 0.2514, 0], ["Ag", "8p", 0.1342, 0.4202, 0], ["Au", "8p", 0.1483, 0.099, 0], ["Zn", "2c", 0.5, 0, 0.5], ["Zn", "4h", 0.2346, 0, 0.5], ["Zn", "4j", 0, 0.1444, 0.5], ["Zn", "4j", 0, 0.3486, 0.5], ["Zn", "8q", 0.2394, 0.3186, 0.5]], "relaxed_in": "r²SCAN", "starting_structure": "a calculated one from the Alexandria database"}, "values": {"sites": {"Ag1": {"Vzz_1e21_V_per_m2": 6.65, "asymmetry": 0.11}, "Ag2": {"Vzz_1e21_V_per_m2": null}, "Ag3": {"Vzz_1e21_V_per_m2": -1.24, "asymmetry": 0.33}, "Au": {"Vzz_1e21_V_per_m2": 5.15, "asymmetry": 0.48, "Vzz_axis": "at 43° to its shortest bond (to Zn)", "isotope": "197Au", "quadrupole_coupling_size_MHz": 68.2, "highest_NQR_line_MHz": 35.4}, "Zn1": {"Vzz_1e21_V_per_m2": 1.51, "asymmetry": 0.26, "isotope": "67Zn", "quadrupole_coupling_size_MHz": 4.45, "highest_NQR_line_MHz": 1.32}, "Zn2": {"Vzz_1e21_V_per_m2": 2.63, "asymmetry": 0.15, "isotope": "67Zn", "quadrupole_coupling_size_MHz": 7.75, "highest_NQR_line_MHz": 2.32}, "Zn3": {"Vzz_1e21_V_per_m2": 2.83, "asymmetry": 0.41, "isotope": "67Zn", "quadrupole_coupling_size_MHz": 8.36, "highest_NQR_line_MHz": 2.43}, "Zn4": {"Vzz_1e21_V_per_m2": -0.54, "asymmetry": 0.43, "isotope": "67Zn", "quadrupole_coupling_size_MHz": 1.6, "highest_NQR_line_MHz": 0.464}, "Zn5": {"Vzz_1e21_V_per_m2": -2.99, "asymmetry": 0.43, "isotope": "67Zn", "quadrupole_coupling_size_MHz": 8.83, "highest_NQR_line_MHz": 2.56}}}, "ground_state": {"method": "r²SCAN", "program": "dft", "energy_above_hull_meV_per_atom": 33, "magnetic_order": "none"}, "notes_on_the_results": {"notes": ["In 10²¹ V/m², Vzz comes out as +0.26 (asymmetry 0.06) at Ag2. That isn't given as a value, since it changes much with the k-points.", "At Au, a coarser mesh of k-points changes the gradient by 14%.", "By Löwdin's projections in the DFT code, Au's d orbitals hold 9.78 electrons, and dxy + dx²−y² − (dxz + dyz)/2 − dz² is −0.01, with z along the axis of Vzz. These counts move charge from anions to cations, so they compare only between sites with like neighbours, and to about 0.03 electron. A positive imbalance makes Vzz more positive, but uneven p orbitals, which aren't counted, often outweigh it.", "The gradient at Au is less sure than the known error says. Those of linear gold(I) were 11 to 38% too small, and those of square-planar gold(III) up to 1.9 mm/s off, most of all where the measured one is near zero.", "At Ag1, Ag3, Zn1, Zn2, Zn3, Zn4 and Zn5, a coarser mesh of k-points may change the gradient by up to a quarter, or by 0.04 × 10²¹ V/m² where it is small."]}, "run_times": {"this_property": ["r²SCAN single point with electric field gradients (24 atoms, 528 k-points): 3.6 min on 16 vCPUs (Intel Xeon).", "r²SCAN single point with electric field gradients on a coarser k-mesh as a check (24 atoms, 264 k-points): 2.8 min on 4 vCPUs (Intel Xeon).", "r²SCAN single point (24 atoms, 264 k-points): 3.2 min on 16 vCPUs (Intel Xeon).", "Together these used 2.0 vCPU-hours."]}}